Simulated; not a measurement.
{"formula": "CaGaSb", "space_group": "Pnma", "property": "orbital make-up of the electronic states", "method": {"name": "r²SCAN+rVV10, with Löwdin's projections of the states", "program": "our DFT code", "known_error": "In our tests on 61 crystals, our DFT code and VASP agreed within 0.05 eV on a centre and 1 point on a share nine times in ten, but another choice of orbitals often changes a share by 10 to 60% of itself, and typically moves a centre by 0.1 eV, or by 0.3 for an early metal's d and 0.7 for a metal's p."}, "notes": ["Our DFT code projects the states on free atoms' orbitals, made orthogonal by Löwdin's method, and our own script averages over energy, so counts and shares are approximate.", "A shell's centre is the mean energy of the middle 80% of its filled states, over all its element's atoms, and its marks are the means around their 10% and 90% points. Its count includes its share of the bonds, so a formally empty shell has one too.", "Energies are from the valence-band top, and states are counted down to −17 eV. A shell may have gaps between its marks, so its centre is a mean and needn't be a level. Weight in a distant band can pull a mark far out, and the centre too.", "The shares of the highest filled and the lowest empty state are means over any states that are degenerate with them. Those within 0.3 eV can differ, since a flatter band nearby can outweigh that state.", "The rest of the states lies in shells that aren't named, such as most elements' outer s, or in no orbital, as between the atoms. Most metals' empty p shells aren't projected on, so their neighbours' counts and shares take in part of that weight.", "The empty d shell of Ca is projected on for the shares, and not for the counts.", "The d shell of Ca is wide enough to take in part of the neighbours' states, so its weight in the filled states can be too high.", "These states are calculated without spin–orbit coupling, which would split Sb 5p."], "caution": "The crystal's structure or ground state is in some doubt; see the notes after the results.", "values": {"filled_shells": {"Ga 4s": {"electrons_per_atom": 1.5, "centre_eV": -6.06, "lower_mark_eV": -10.1, "upper_mark_eV": -1.8}, "Ga 4p": {"electrons_per_atom": 2.3, "centre_eV": -3.15, "lower_mark_eV": null, "upper_mark_eV": -1.1}, "Sb 5s": {"electrons_per_atom": 1.5, "centre_eV": -9.76, "lower_mark_eV": -10.9, "upper_mark_eV": -5.5}, "Sb 5p": {"electrons_per_atom": 4.0, "centre_eV": -2.89, "lower_mark_eV": -6.3, "upper_mark_eV": -1.2}}, "shares_within_0.3_eV_of_the_valence_band_top_percent": {"Sb 5p": 40, "Ca 3d": 25, "Ga 4p": 23, "Ga 4s": 9, "Sb 5s": 1, "the rest": 3}, "shares_within_0.3_eV_of_the_conduction_band_bottom_percent": {"Ca 3d": 31, "Ga 4p": 30, "Sb 5p": 11, "Sb 5s": 7, "Ga 4s": 6, "the rest": 16}, "shares_of_the_highest_filled_state_percent": {"Sb 5p": 37, "Ca 3d": 29, "Ga 4p": 21, "Ga 4s": 10, "the rest": 2}, "shares_of_the_lowest_empty_state_percent": {"Ga 4p": 36, "Ca 3d": 25, "Sb 5s": 9, "Sb 5p": 7, "Ga 4s": 6, "the rest": 17}}, "structure": {"cell": {"a": 11.634, "b": 4.244, "c": 6.723}, "sites": [["Ca", "4c", 0.0723, 0.25, 0.254], ["Ga", "4c", 0.1296, 0.25, 0.705], ["Sb", "4c", 0.3213, 0.25, 0.4513]], "relaxed_in": "r²SCAN+rVV10", "starting_structure": "a calculated one from the Alexandria database"}, "ground_state": {"method": "r²SCAN+rVV10", "program": "our DFT code", "energy_above_hull_meV_per_atom": 124, "magnetic_order": "none"}, "notes_on_the_results": {"notes": ["Part of Ga 4p lies far down, among the s bands, which pull its lower mark down to −9.0 eV, so that isn't given as a value.", "The remaining notes are on the crystal's structure and ground state.", "The crystal lies 124 meV per atom above another structure of this formula, one from Alexandria in space group Cmcm.", "In r²SCAN+rVV10, a gap as narrow as this crystal's is often half the real one, or less."]}, "run_times": {"this_property": ["Our DFT code, r²SCAN+rVV10 single point with density of states, 2 runs (12 atoms, 105 k-points, 585-point k-mesh for the density of states): 37 to 40 s each on 16 vCPUs (Intel Xeon).", "Of these, the runs added for the analysis of the shells (methods run: r²SCAN+rVV10) used 9.9 vCPU-minutes.", "Of these, the runs added for the analysis of the band edges (methods run: r²SCAN+rVV10) used 11 vCPU-minutes.", "A calculation may also rest on runs that weren't added for it."]}}